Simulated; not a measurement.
{"formula": "HfZr2Cu3Al3", "space_group": "Amm2", "property": "plasma frequency and Fermi velocity", "method": {"name": "r²SCAN", "program": "The DFT code and BoltzTraP2 26.3.1", "known_error": "In our tests on 28 metals, its plasma frequencies missed the measured ones by 13% in the median and were mostly too high, most of all in the magnets Fe and FeSn, at 1.7 and 2.6 times the measured."}, "notes": ["BoltzTraP2 interpolated the bands from 235 irreducible k-points. The sums over the Fermi surface are at 300 K, without spin–orbit coupling. The plasma frequency is Drude's, unscreened. All electrons are taken to have one mean free path λ, which isn't calculated. Correlations that make electrons heavier are left out."], "values": {"plasma_frequency_eV": 1.88, "rms_fermi_velocity_1e5_m_per_s": 2.65, "resistivity_times_mean_free_path_1e-16_ohm_m2": 39.2, "lowest_plasma_frequency_eV": 1.85, "highest_plasma_frequency_eV": 1.94, "resistivity_times_mean_free_path_along_best_axis_1e-16_ohm_m2": 38.1, "resistivity_times_mean_free_path_along_worst_axis_1e-16_ohm_m2": 40.2}, "structure": {"cell": {"a": 3.962, "b": 11.292, "c": 6.58}, "sites": [["Hf", "2a", 0, 0, 0], ["Zr", "4d", 0, 0.2087, 0.3736], ["Cu", "2a", 0, 0, 0.5872], ["Cu", "4e", 0.5, 0.1646, 0.0812], ["Al", "2b", 0.5, 0, 0.3374], ["Al", "4e", 0.5, 0.1236, 0.7051]], "relaxed_in": "r²SCAN", "starting_structure": "a calculated one from the Open Quantum Materials Database"}, "ground_state": {"method": "r²SCAN", "program": "dft", "energy_above_hull_meV_per_atom": 0, "magnetic_order": "none"}, "notes_on_the_results": {"notes": ["The plasma frequency is 1.94 eV along a, 1.86 along c and 1.85 along b, with a root mean square of 1.88. On their own k-mesh, these sums have 0.31 states per eV and atom at the Fermi level.", "The resistivity times λ is 38.1 × 10⁻¹⁶ Ω m² along a, 39.4 along c and 40.2 along b, with a harmonic mean of 39.2."]}, "run_times": {"this_property": ["r²SCAN single point with band energies (9 atoms, 300 k-points, bands at 92 k-points): 26 s on 4 vCPUs (AMD EPYC).", "r²SCAN single point with band energies, 2 runs (9 atoms, 300 k-points): 15 s (bands at 235 k-points) and 27 s (bands at 320 k-points) on 16 vCPUs (AMD EPYC).", "BoltzTraP2, band interpolation and Boltzmann transport, 2 runs (9 atoms, 6 bands): 3 s (92 irreducible k-points) and 3 s (235 irreducible k-points) on 4 vCPUs (Intel Xeon).", "Together these used 13 vCPU-minutes."]}}